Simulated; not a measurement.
{"formula": "ZrNiCuAl", "space_group": "P6_3mc", "property": "optical response and colour of a metal", "method": {"name": "r²SCAN", "program": "dft", "known_error": "In our tests on 21 metals, its reflectance near 633 nm missed the measured one by 4 percentage points in the median, but by 19 to 28 in copper, TiN and AuAl₂, and in an earlier test by 38 in VN."}, "notes": ["The spectrum is that of independent particles, without local fields or spin–orbit coupling. The free electrons' damping isn't calculated, but taken as 0.1 eV. The transitions between bands are smeared by 0.1 eV, and their lifetimes, which would smooth peaks and dips, are left out.", "A reflectance is a flat surface's at normal incidence, and the colour is that of its mirror reflection in daylight. They and ε are means over polarisations. The film is free-standing and has that mean ε, and the sunlight is AM1.5G. The sphere is far smaller than the wavelength, and a value for a range is a mean over photon energy.", "r²SCAN puts the filled d bands of Cu too high, so any transitions from them begin too low, in a true metal by some tenths of an eV. These are the figures of the magnetic order that is given, and can change much with that order. The plasma energy and colour can be far off if the moments are false.", "The lowest plasmon is taken as the first energy at which ε₁ rises through zero with an ε₂ under 2, or under 5 if that zero is sharp. The strongest peak of energy loss can lie far higher. Over 8 eV ε₁ often grazes zero, so the plasmon can be many eV wide, and another zero could have counted. Its energy hasn't been tested against measurement."], "caution": "The crystal's structure or ground state is in some doubt; see the notes after the results.", "values": {"unscreened_plasma_energy_of_free_electrons_eV": 3.04, "least_unscreened_plasma_energy_over_polarisations_eV": 2.24, "polarisation_of_plasmon_and_onset": "across c", "lowest_plasmon_eV": 15.02, "interband_onset_eV": null, "reflectance_percent": {"450 nm": 53, "550 nm": 49, "633 nm": 46, "650 nm": 45}, "permittivity_at_633_nm": {"ε1": 13, "ε2": 17}, "interband_ε2": {"0.5 eV": 35, "0.75 eV": 35, "1 eV": 26, "1.25 eV": 19, "1.5 eV": 14, "2 eV": 17, "3 eV": 16, "5 eV": 9.7}, "colour_CIELAB": {"L*": 75, "a*": -2, "b*": -4, "C*": 4}, "sunlight_absorbed_by_an_opaque_piece_percent": 50, "daylight_through_a_10_nm_film_percent": 22, "width_of_hyperbolic_range_eV": 0.0, "absorption_of_a_small_sphere_in_water_um2_per_um3": {"400 to 700 nm": 11, "700 to 1350 nm": 6.7}, "mean_interband_ε2_from_800_to_2500_nm": 26}, "structure": {"cell": {"a": 4.148, "c": 7.983}, "sites": [["Zr", "2b", "1/3", "2/3", 0], ["Ni", "2b", "1/3", "2/3", 0.334], ["Cu", "2b", "1/3", "2/3", 0.6666], ["Al", "2a", 0, 0, 0.2639]], "relaxed_in": "r²SCAN", "starting_structure": "a calculated one from the Open Quantum Materials Database"}, "ground_state": {"method": "r²SCAN", "program": "dft", "energy_above_hull_meV_per_atom": 8, "magnetic_order": "ferromagnetic", "kind_of_order_is_decided_in_this_method": false}, "notes_on_the_results": {"notes": ["The free electrons' plasma energy is 3.04 eV (3.4 across c and 2.2 along c). The plasmon is given for light polarised across c, where the crystal conducts best. That polarisation's ε₁ first rises through zero at 1.41 eV, but with an ε₂ of 13 that is too damped to count as a plasmon. The lowest zero that is sharp, or has little loss, is the plasmon at 15.02 eV.", "Up to 8 eV, the mean ε₂ of the transitions between bands has a local peak of 24 at 2.5 eV. For light polarised across c, the ε₂ of the transitions between bands is already over 1 at 0.3 eV, the lowest energy that is looked at, so no onset is given. A clear window, in which it stays under 1 just above the plasmon, is looked for only where the plasmon lies under 5 eV.", "At 633 nm, depending on the polarisation, it reflects 45% across c and 48% along c, a contrast of 4 points by the unrounded values.", "Between 0.5 and 5 eV, a small sphere of it in water absorbs with its most prominent peak at 1.52 eV, where its cross-section for each volume is 10 μm² per μm³ and ε is 2.4 + 10i for the polarisation that absorbs most. By 5 eV that cross-section has risen further, to 51. The sphere's plasmon needs ε₁ near −3.5 and a small ε₂.", "From 0.36 eV to 1.41 eV, ε₁ is negative for one polarisation and positive for another, and that is the widest of several such stretches. But to count as hyperbolic it has to be larger in size than ε₂ in both, and no such range is 0.05 eV wide. Within that stretch it comes nearest at 0.48 eV, where ε is −20 + 49i across c and 13 + 34i along c.", "The remaining notes are on the crystal's structure and ground state.", "The magnetic order is undecided, since the lowest states are too close to rank with confidence. DFT often gives a metal weak moments that the real one lacks, so this one's may not be real."]}, "run_times": {"this_property": ["r²SCAN single point with independent-particle optics (8 atoms, 1,008 k-points, 110 bands, k·p interpolation between the k-points, spin-polarised): 2.4 min on 4 vCPUs (Intel Xeon)."]}}